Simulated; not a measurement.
{"film": "amorphous In–Ga–Zn oxide (In:Ga:Zn = 5:1:6)", "defect": "an oxygen vacancy", "series": "Oxygen vacancies in amorphous In–Ga–Zn oxide (In:Ga:Zn = 5:1:6), from site to site", "method": "Plane-wave PAW DFT in our DFT code, at the one k-point (¼, ¼, ¼) and at the film's own fixed lattice. r²SCAN found the structures, with the middle of a smooth cutoff at 330 eV in the searches and then at 540 eV. HSE06, DD-PBE0 and HISS are single points at those structures, at 510 eV. DD-PBE0 has 1/ε∞ = 0.256 of exact exchange, by the film's calculated ε∞, and HISS is a double range-separated hybrid. An even number of electrons was relaxed without spin, and then tested for a lower magnetic state in r²SCAN, but in the hybrids only at saddles with a narrow gap. \"HSE06, relaxed\" is no single point, but has each structure converged again in HSE06. At each charge DFT relaxed starting structures about the site, and for a full shell that stayed there a learned potential proposed more. The lowest form at the site was taken, which needn't be the lowest in the cell. Where hops were searched, it then settled, step by step, into any lower minimum that it reaches with its electrons kept, either over less than 0.2 eV or, if that minimum is no hop away, by a way no higher than its lowest hop. Values are for the settled form unless they say otherwise. A vacancy lies at that O site of the perfect film which is left over when all O are matched to those by the least movement, so it can move while trapped electrons stay on some of the same metals. An ionised one often settles at another site, and its main level then includes that move. Annealing, which wasn't done, would let an ionised one find lower sites and the glass close up further about it, and so raise its levels. A formation energy has the Fermi level at the conduction edge, counts O from ½O₂ and H from ½H₂ at rest, and has Kumagai and Oba's correction for a charge's images. A level (q/q′) is the Fermi level at which those charges tie. Levels are counted from the same method's conduction edge in the perfect cell, with its atoms at rest, so a negative one is in the gap and a positive one in the band. That edge is at Γ, from a 2×2×2 mesh. Electrons that spread over more than a quarter of the atoms are the band's, and give no value. Atoms' shares and charges, lengths and harmonic wavenumbers are r²SCAN's. A free energy adds the ideal gas and three modes for each atom that comes or goes, and no other change in the film's vibrations or edges. To see whether the glass itself had relaxed, each full shell's form was undone, with any missing O put back in the best of up to 25 holes. A form one hop away wasn't, and may include such a gain. It's the end of one of the lowest few hops, and others may end lower. In, Ga and Zn count as bonded to O within 2.65, 2.35 and 2.5 Å, and to H within 2.45, 2.2 and 2.25. A bond to O is broken or made if it passes that by 0.15 Å on both sides. Coordinates are in Å from the O, the vacant site, the H or the middle of two H.", "film's_making": "The film is modelled by 7 cubic, periodic and stoichiometric cells of 162 atoms, with no surface and no hydrogen of their own. A learned potential cooled each from a melt, at 10 K/ps from 1,900 to 700 K, at no pressure. 1 more of this film's cells was dropped for beginning to crystallise. r²SCAN relaxed the cells to zero pressure, though a cube keeps a shear stress of about 1 GPa, and aged them: it put a vacancy (neutral, and +2) or a proton at each O, or a hydride beside each metal atom, relaxed, undid that and relaxed again, and kept any form that was over 0.04 eV lower with no O–O or metal–metal bond. A wider search can still find lower ones. A sputtered or ALD film isn't made so, and its structure may differ.", "known_errors": "At 34 sites r²SCAN's search was repeated with twice the effort and another seed. Of their 60 forms, 49 kept their energy within 0.05 eV. Seven came out lower, by up to 0.4 eV (about 30% of r²SCAN's gap), and four higher, by up to 0.75. Forms in five compositions were relaxed again in cells eight times as large, in r²SCAN at the lower cutoff and with no new search. Some bare vacancies then gave their electrons to the band, and fell by 0.4 to 1.5 eV (30% of r²SCAN's gap or more), so the small cell can hold forms that a film wouldn't. They were all three neutral ones whose filled level lay within 0.3 eV of the conduction edge, three of 13 from there to 0.7, and seven of nine at +1 within 0.6, but none of 13 deeper forms. With electrons kept at the defect, 39 levels moved by 0.05 eV (root mean square; 4% of that gap), and 81 formation energies by 0.06, but 20 others, in which more than five atoms move over 0.5 Å, by 0.18 (15%). At the same structures, 16 r²SCAN levels differed in VASP by 0.04 eV, and 40 formation energies by 0.07 (root mean squares; 3 and 5% of the gap). From each method's conduction edge, 29 levels lay on average 0.57 eV higher in r²SCAN than in the RPA with G₀W₀'s edge, and 0.40 higher in HSE06 (19 and 14% of G₀W₀'s gap). DD-PBE0's and HISS's differed from the RPA's by 2 and 5% of it (root mean squares), though their gaps are 17% wider. Where the ionised vacancy barely stays at its site, how far it settles depends on the search. ", "lab_check": "We found no measured thermodynamic level or formation energy of this defect in an amorphous film, so those and their trends with composition are unchecked. In crystalline ZnO, each method makes the vacancy deep, with no stable +1 charge, as is observed. Its filled level's depth there was 32% (1.0 eV) less than its absorption peak's energy in HSE06, which misses our bar of 0.8 eV, and 9 to 11% less in DD-PBE0 and HISS. With no bar set, 53 neutral vacancies' filled levels in amorphous InGaZnO₄ were compared with the mean optical depths of states in two sorts of transistor, which were put down to vacancies only by comparison with DFT. On average HSE06's were 17 and 31% too shallow, DD-PBE0's 36 and 13% too deep, and HISS's within 15%. HSE06's gap of amorphous InGaZnO₄ is 21% under measured ones, and DD-PBE0's and HISS's are 8 to 9% over.", "cell": {"atoms": "In30 Ga6 Zn36 O90", "side_Å": 12.75, "film's_density_g/cm³": 6.14}, "site": "cell 6, site 82 (InZn3), an O that was chosen at random, apart from its cell's others", "that_O_in_the_perfect_film": {"its_metals_(and_how_many_O_each_has)": "Zn at 1.98 Å (4 O), Zn at 2.08 Å (4 O), In at 2.09 Å (5 O), Zn at 2.11 Å (4 O)", "Bader_charge_e": -1.27, "electron's_potential_energy_over_the_mean_at_O_eV": -0.67, "atoms_within_3.5_Å_xyz": "O 0.00 0.00 0.00; Zn 1.86 0.21 -0.65; Zn -0.08 -2.03 0.42; In -1.54 1.04 -0.95; Zn -0.22 0.36 2.07; O -0.67 -1.53 2.29; O -3.13 -0.42 -0.16; O 1.39 1.27 2.58; O 2.02 -0.32 -2.55; O 2.62 2.02 -0.51; O -1.92 0.12 -2.78; O 3.31 -0.65 0.24; O -0.06 2.11 -2.66; O 1.47 -3.07 0.70; O -1.70 -3.05 0.05"}, "cell's_gap_eV": {"r²SCAN": 1.11, "HSE06": 2.22, "DD-PBE0": 2.97, "HISS": 3.1, "HSE06, relaxed": 2.29}, "calculated_static_permittivity_in_the_correction": 13.6, "charges": [{"charge": "+2", "starting_structures": "28, of which 6 went to another place or bonding", "film's_change": {"furthest_move": "O by 1.77 Å", "move_over_0.5_Å": "2 O, 2 In and 4 Zn", "bonds_broken": "2 In–O and 3 Zn–O", "bonds_made": "4 In–O and 2 Zn–O"}, "atoms_within_3.5_Å_xyz": "O -0.83 1.75 0.74; Zn -0.34 0.51 2.15; In -1.68 1.21 -1.00; Zn 2.20 0.24 -0.75; O -0.59 -1.44 2.14; Zn -0.22 -2.77 0.76; O 1.94 -0.36 -2.52; O -3.19 -0.33 -0.21; O 1.42 1.25 2.67; O 2.59 2.05 -0.44; O -1.94 0.17 -2.74; O 3.25 -0.86 0.29; O -0.07 2.12 -2.66", "formation_energy_eV": {"r²SCAN": 3.64, "HSE06": 3.89, "DD-PBE0": 4.56, "HISS": 4.9, "HSE06, relaxed": 3.94}, "of_which_the_images'_correction_in_r²SCAN_eV": 0.41, "a_lower_form_one_hop_away": {"hop": "the vacancy moves", "barrier_in_r²SCAN_eV": 0.28, "formation_energy_eV": {"r²SCAN": 2.81, "HSE06": 3.07, "DD-PBE0": 3.74, "HISS": 4.09, "HSE06, relaxed": 3.11}}}, {"charge": "+1", "starting_structures": "2, of which 1 gave electrons to the conduction band", "trapped_electrons": {"of_the_highest_filled_level": "In with 3 O has 35% (and gains 0.56 e)"}, "film's_change": {"furthest_move": "Zn by 0.62 Å", "move_over_0.5_Å": "1 Zn and 1 O", "bonds_broken": "1 In–O"}, "trapped_electrons'_Kohn–Sham_level_eV": {"r²SCAN": -1.14, "HSE06": -1.79, "DD-PBE0": -2.5, "HISS": -2.43, "HSE06, relaxed": -1.71}, "formation_energy_eV": {"r²SCAN": 4.28, "HSE06": 4.33, "DD-PBE0": 4.67, "HISS": 4.94, "HSE06, relaxed": 4.36}, "of_which_the_images'_correction_in_r²SCAN_eV": 0.12}, {"charge": "0", "starting_structures": "35", "trapped_electrons": {"of_the_highest_filled_level": "In with 3 O has 20% (and gains 0.84 e), Zn with 3 O has 8% (and gains 0.19 e), Zn with 3 O has 7% (and gains 0.18 e)", "closest_of_those_metals": "In–Zn at 2.93 Å, against 3.36 in the perfect film"}, "film's_change": {"furthest_move": "Zn by 0.61 Å", "move_over_0.5_Å": "1 Zn and 1 O", "bonds_broken": "1 In–O", "bonds_made": "1 In–O"}, "atoms_within_3.5_Å_xyz": "In -1.41 0.84 -0.67; Zn 1.80 0.26 -0.70; Zn -0.30 0.42 2.02; Zn -0.07 -2.58 0.71; O -0.61 -1.49 2.22; O 1.32 1.33 2.52; O -3.18 -0.52 -0.12; O 1.98 -0.31 -2.55; O 3.20 -0.68 0.19; O -1.91 0.23 -2.65; O 2.57 2.03 -0.53", "trapped_electrons'_Kohn–Sham_level_eV": {"r²SCAN": -1.06, "HSE06": -1.75, "DD-PBE0": -2.46, "HISS": -2.32, "HSE06, relaxed": -1.7}, "formation_energy_eV": {"r²SCAN": 3.59, "HSE06": 3.38, "DD-PBE0": 3.4, "HISS": 3.74, "HSE06, relaxed": 3.38}, "a_lower_form_one_hop_away": {"hop": "the vacancy moves", "barrier_in_r²SCAN_eV": 0.92, "formation_energy_eV": {"r²SCAN": 3.33, "HSE06": 3.05, "DD-PBE0": 3.08, "HISS": 3.51, "HSE06, relaxed": 3.05}}}], "level_(+2/0)_from_the_conduction_edge_eV": {"r²SCAN": -0.02, "HSE06": -0.26, "DD-PBE0": -0.58, "HISS": -0.58, "HSE06, relaxed": -0.28}, "that_level_with_the_lower_forms_one_hop_away_eV": {"r²SCAN": 0.26, "HSE06": -0.01, "DD-PBE0": -0.33, "HISS": -0.29, "HSE06, relaxed": -0.03}, "stable_charge_at_the_conduction_edge,_before_any_hop": {"r²SCAN": "0", "HSE06": "0", "DD-PBE0": "0", "HISS": "0", "HSE06, relaxed": "0"}, "those_methods_agree_on_it": true, "levels_with_every_charge_at_the_chosen_site_eV": {"(+2/+1)": {"r²SCAN": 0.64, "HSE06": 0.44, "DD-PBE0": 0.11, "HISS": 0.04, "HSE06, relaxed": 0.42}, "(+1/0)": {"r²SCAN": -0.69, "HSE06": -0.95, "DD-PBE0": -1.27, "HISS": -1.21, "HSE06, relaxed": -0.98}}, "correlation_energy_U_there,_the_second_electron's_level_less_the_first's_eV": {"r²SCAN": -1.33, "HSE06": -1.39, "DD-PBE0": -1.38, "HISS": -1.25, "HSE06, relaxed": -1.4}, "notes": ["At charge +2, the film doesn't go back once the defect is undone, but in r²SCAN stays 0.18 eV over where it began.", "In r²SCAN, the other charge is the stable one after that hop."], "note_on_the_runs": "A run of rough relaxations has up to four, with the time of all and the steps of the longest.", "run_times": ["rough r²SCAN relaxations of a search, in our DFT code, 34 runs (161 to 162 atoms): 48 to 757 s each on 8 vCPUs (AMD EPYC, Intel Xeon).", "relaxations with a learned potential, and not DFT, 2 runs (161 atoms): 7 s each on one shared H100.", "r²SCAN relaxation and single point, in our DFT code, 5 runs (161 to 162 atoms): 184 to 450 s each on 8 vCPUs (AMD EPYC).", "single points in HSE06, DD-PBE0, HISS, with the search for lower states, in our DFT code, 4 runs (161 to 162 atoms): 36 to 124 s each on one H200.", "HSE06 relaxation and single point, in our DFT code, 3 runs (161 to 162 atoms): 20 to 27 s each on one H200.", "HSE06 relaxation and single point, in our DFT code (161 atoms): 53 s on one H100.", "the molecule O₂ in each method, in our DFT code (2 atoms): 66 s on one H200.", "r²SCAN force constants by finite differences, in our DFT code (162 atoms): 211 s on 8 vCPUs (AMD EPYC).", "single points in r²SCAN, HSE06, DD-PBE0, HISS, with the search for lower states, in our DFT code (162 atoms): 116 s on one H200.", "single points in HSE06, with the search for lower states, in our DFT code (162 atoms): 39 s on one H200."]}